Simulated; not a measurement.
{"step": "SiHBr2* → SiHBr* + Br*", "face": "tetragonal MoSi₂(110)", "about": "Part of a network of reactions for the thermal atomic layer deposition of MoSi2 on itself. The slab was cut from the crystal at rev-vdW-DF2's lattice (a = 3.215, c = 7.867 Å), and is 6.8 Å thick, with its lowest 50% of atoms held and Mo and Si outermost. In rev-vdW-DF2 its surface energy is 8% above that of the lowest face that was tried, (112), at chemical potentials midway between those of the film's equilibria with its two neighbouring solids. In rev-vdW-DF2's tests of this slab with Cl, CO and an adatom, a finer k-mesh than the energies' moved an energy of adsorption by up to 0.005 eV (0.2%), a wider cell (where the site was the same) by 0.007 eV (0.3%), and more held layers by 0.04 eV (2.1%), where the percentages are of those energies' mean size. The film is taken to be this form of the crystal, though it may grow in another, or be amorphous.", "method": "Plane-wave PAW DFT in our DFT code. rev-vdW-DF2 made the structures and vibrations, from starts that learned potentials proposed, and r²SCAN+rVV10, optB88-vdW and RPBE are single points on those structures. optB88-vdW is close kin to rev-vdW-DF2, so their agreement shows little, and RPBE has no dispersion, so it binds large fragments too weakly. A star marks what is adsorbed. Each fragment is alone in its cell on a clean face, where a film that grows is crowded and rough. Energies are electronic, with no zero-point energy unless they say so. The slab is Mo28Si56, with its lowest 42 atoms held, in a cell of 1.25 nm² by 22.5 Å, with a dipole correction. Its k-mesh is 2×2 shifted for structures and 3×3 for energies, which are extrapolated from a Gaussian smearing of 0.2 eV. Each energy had a search for lower electronic states. rev-vdW-DF2's also tested for a magnet, and the other methods have spin only where it found one. Wavenumbers are with the slab held still, so by the reduced mass the stretch of a bond to one of its atoms is too low, by up to about half where that atom is much the lighter. Reactants and products are each at their lowest found, and apart, from runs that aren't among those timed here. Atoms count as bonded within 1.22 times the sum of their covalent radii plus 0.1 Å, and hollows of different stacking aren't told apart.", "search": "The learned potential PET-MAD began 18 scans and 40 guesses with the bonds half made, and refined the lowest, which it also tried at 24 other places. Another learned potential climbed from 32 copies of the lowest tops. DFT tried 3 of the lowest paths, and a lower one may exist. Moves between sites and conformers are taken to be faster than the step. One calculator jumped between all these structures, which is the likely cause of any warning on its trajectory's energy.", "known_errors": ["Against 15 barriers of small molecules on Ru, Rh, Ir and NiAl, derived from measurements (three are those of functionals that match molecular beams, one of them RPBE), the mean absolute error was 0.41 eV (46% of the mean size) in rev-vdW-DF2, 0.50 (55%) in r²SCAN+rVV10, 0.35 (39%) in optB88-vdW and 0.16 (18%) in RPBE. On average rev-vdW-DF2 put the 7 from the gas 0.56 eV (77%) too low, the 5 splittings on the surface 0.29 eV (31%) too low and the 3 recombinations 0.28 eV (22%) too high. In rev-vdW-DF2, 29 differences between them of over 0.2 eV (0.87 on average) were 58% off, and 86% had the right sign. So rev-vdW-DF2 missed our pass mark (0.2 eV and 25%, with differences under 50% off and 85% right in sign). RPBE met it. Trends between faces are barely tested. No measured case had a halogen, a precursor or a large ligand, or was on Mo or a silicide.", "A random 162 steps were searched again on PET-MAD alone, about three times as hard and from another seed. In rev-vdW-DF2 its top was over 0.1 eV lower (about 14% of a typical barrier) in 24, and that much higher in 11. Only 10 of the lower ones were converged saddles that lead to the products, and those were at most 0.5 eV lower.", "As a test of the program alone, VASP made r²SCAN+rVV10 single points on the same structures for 1099 steps of smaller fragments without spin. Its barriers differed from our DFT code's by a mean 0.004 eV (0.6% of their mean size), and by at most 0.03."], "outcome": "The top is a saddle that was converged on DFT's forces, with a negative curvature along its mode. DFT relaxations from its two sides gave the structures before and after it. Those could stop at 0.05 eV/Å, so either may be a shelf and no true minimum. The saddle's mode hardly changes the reacting Br–Si distance, so it's mainly another motion, such as a turn, a slide or an approach to the slab.", "top_above_the_reactants_eV": {"rev-vdW-DF2": 0.27, "r²SCAN+rVV10": 0.28, "optB88-vdW": 0.24, "RPBE": 0.26, "range": "0.04 eV, 15% of their mean size (0.04 eV without RPBE)"}, "reaction_energy_eV": {"rev-vdW-DF2": -0.05, "r²SCAN+rVV10": -0.25, "optB88-vdW": -0.04, "RPBE": -0.35, "range": "0.31 eV, 180% of their mean size (0.21 eV without RPBE)", "signs": "agree"}, "rates": {"about": "By transition-state theory, at kT/h over the highest in free energy of the top and the two sides, with no tunnelling, diffusion or count of equivalent paths. Where two fragments meet, a constant is per site, and is to be multiplied by both coverages. The adsorbate's atoms vibrate harmonically on a rigid slab, with imaginary modes and those under 50 cm⁻¹ raised to that, which understates the entropy of what is loosely bound.", "°C": [200, 300, 400], "forward": {"rev-vdW-DF2_zero_point_change_to_the_top_eV": -0.02, "rev-vdW-DF2_prefactor_over_the_top_at_300_°C_per_s": "6.0e+12", "log10_rate_constant_per_s": {"rev-vdW-DF2": [10.1, 10.6, 10.9], "r²SCAN+rVV10": [9.9, 10.5, 10.8], "optB88-vdW": [10.4, 10.8, 11.1], "RPBE": [10.2, 10.6, 11.0], "range": [0.5, 0.3, 0.3], "range_without_RPBE": [0.5, 0.3, 0.3]}}, "backward": {"rev-vdW-DF2_zero_point_change_to_the_top_eV": 0.0, "rev-vdW-DF2_prefactor_over_the_top_at_300_°C_per_s": "4.0e+12", "log10_rate_constant_per_s": {"rev-vdW-DF2": [9.2, 9.8, 10.3], "r²SCAN+rVV10": [6.9, 7.9, 8.6], "optB88-vdW": [9.6, 10.1, 10.5], "RPBE": [6.1, 7.3, 8.1], "range": [3.5, 2.8, 2.4], "range_without_RPBE": [2.7, 2.2, 1.9]}}}, "in_rev-vdW-DF2": {"apart": {"SiHBr2*": "Br to 1 Mo (×2); Si to 1 Mo and 1 Si", "Br*": "Br to 1 Mo", "SiHBr*": "Si to 2 Mo and 2 Si; H to 1 Mo"}, "along_the_path": {"before": {"eV_against_the_top_on_the_structures_mesh": -0.25, "parting_Br1–Si2_Å": 2.56, "bonded": "Br to 1 Mo (×2); Si to 1 Mo and 1 Si"}, "top": {"eV_against_the_top_on_the_structures_mesh": 0.0, "parting_Br1–Si2_Å": 3.86, "bonded": "Br to 1 Mo (×2); Si to 1 Mo and 1 Si"}, "after": {"eV_against_the_top_on_the_structures_mesh": -0.01, "parting_Br1–Si2_Å": 3.92, "bonded": "Br to 1 Mo (×2); Si to 1 Mo and 2 Si"}}, "at_the_top": {"bonds_to_the_slab_Å": {"Br1–Mo(s)": [2.57], "Si2–Mo(s)": [2.43], "Si2–Si(s)": [2.53], "Br4–Mo(s)": [2.79]}, "own_bonds_Å": {"Si2–H3": 1.5, "Si2–Br4": 2.48}, "bader_charge_e": -0.73, "bader_charges_e": {"Br1": -0.51, "Si2": 0.91, "H3": -0.6, "Br4": -0.53}, "work_function_eV": {"clean": 4.45, "with_it": 4.88}, "d_band_centre_of_the_bonded_atoms_when_clean_eV": -0.11, "largest_move_of_a_slab_atom_Å": 0.16, "wavenumbers_cm-1": "13 43 44 66 107 132 160 204 313 356 687 2093", "structure_Å": "Br1 0.00 0.00 2.56; Si2 3.81 0.28 2.03; H3 2.92 0.54 3.21; Br4 3.97 -2.13 2.58; Mo(s) 0.14 0.01 -0.01; Si(s) 2.66 -0.54 -0.07; Mo(s) 4.45 1.41 -0.03; Mo(s) 3.61 -2.97 -0.06"}}, "doubts": ["Some of these results are doubtful; see the notes after them."], "notes_on_the_results": {"doubts": ["On a rigid slab the saddle has no imaginary mode, so its lowest one is left out of the rates."]}, "run_times": ["a search for a fragment's poses with the learned potential PET-MAD (88 atoms): 384 s on 16 vCPUs (AMD EPYC).", "a search for a step's saddles with the learned potential PET-MAD (88 atoms): 1,055 s on 16 vCPUs (Intel Xeon).", "rev-vdW-DF2 search for a saddle and its ends in our DFT code, with the learned potential PET-MAD choosing the steps, 2 runs (88 atoms): 607 to 1,144 s each on 16 vCPUs (Intel Xeon).", "rev-vdW-DF2 relaxation of a slab in our DFT code (84 atoms): 23 s on 16 vCPUs (AMD EPYC).", "rev-vdW-DF2 single point on a slab in our DFT code, with a search for lower electronic states, 3 runs (84 to 88 atoms): 35 to 324 s each on 16 vCPUs (AMD EPYC, Intel Xeon).", "r²SCAN+rVV10 single point on a slab in our DFT code, with a search for lower electronic states, 2 runs (84 to 88 atoms): 177 to 251 s each on 16 vCPUs (Intel Xeon).", "optB88-vdW single point on a slab in our DFT code, with a search for lower electronic states, 2 runs (84 to 88 atoms): 47 to 63 s each on 16 vCPUs (AMD EPYC, Intel Xeon).", "RPBE single point on a slab in our DFT code, with a search for lower electronic states, 2 runs (84 to 88 atoms): 101 to 124 s each on 16 vCPUs (Intel Xeon).", "searches for saddles and their ends with a learned potential, and not DFT (88 atoms): 38 s on one shared H100.", "rev-vdW-DF2 force constants of an adsorbate by finite differences in our DFT code (88 atoms): 325 s on 16 vCPUs (AMD EPYC)."]}